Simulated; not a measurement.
{"property": "capture of carriers at a defect's level", "host": "Hf₀.₅Zr₀.₅O₂ in hafnia's polar orthorhombic form, with Hf and Zr in alternate (001) planes", "formula": "HfZrO4", "space_group": "Pc", "defect": "Al on a site of Zr next to Ga on a site of Hf", "symbol": "Al_Zr–Ga_Hf", "level": "(0/-1)", "series": ["Capture at the levels of Al_Zr–Ga_Hf in Hf₀.₅Zr₀.₅O₂ in hafnia's polar orthorhombic form, with Hf and Zr in alternate (001) planes", "Capture at the (0/-1) level of Al_Zr in Hf₀.₅Zr₀.₅O₂ in hafnia's polar orthorhombic form, with Hf and Zr in alternate (001) planes, alone and with a neighbouring defect", "Capture at the (0/-1) level of Ga_Hf in Hf₀.₅Zr₀.₅O₂ in hafnia's polar orthorhombic form, with Hf and Zr in alternate (001) planes, alone and with a neighbouring defect"], "method": "Every value is calculated by DFT, and not measured, in our plane-wave PAW DFT code. Each is under its method's name: the screened hybrid HSE06; DD-r²SCAN, which is r²SCAN with a share of 1/ε∞ = 0.205 of unscreened exact exchange; the middle-range hybrid HISS; or plain r²SCAN, whose gap is too narrow. The cell has 144 sites, on r²SCAN's lattice, with one mean-value k-point and smooth cutoffs centred on 510 eV (HSE06 and HISS) and 540 eV (DD-r²SCAN and r²SCAN). Each charge's start came from a search of many sites, shapes and spins in r²SCAN and HSE06, on an earlier build. HSE06 relaxed those starts. To find two states that a downhill path joins, one charge's structure is then given the other charge and relaxed. Each method relaxed both states at those spins, and followed each along the line through the minima, with closed shells kept unpolarised. Lower electronic states were searched for at both minima's structures, and not at the other points. The points take a looser SCF tolerance than the default, which moved a test's energy by under 0.2 meV. Where the carrier leaves its orbital on the defect, the difference of the two curves is extended as a straight line. Levels have Kumagai and Oba's correction (Phys. Rev. B 89, 195205), and count from that method's own band edges. The ions beyond the cell are added, as a second vibration that a point charge displaces, to the relaxation energies, Huang–Rhys factors, light, barriers and cross-sections. Cross-sections follow Alkauskas, Yan and Van de Walle (Phys. Rev. B 90, 075202), on each method's anharmonic curves. All take HSE06's electron–phonon coupling with the bands within 26 meV of the edge, uncorrected for the cell's charge, and a point charge's Sommerfeld factor at HSE06's harmonic mean mass. That analysis is by our own code. There is no spin–orbit coupling, dispersion term, vibrational entropy or narrowing of the gap by vibrations.", "lab_check": {"result": "This kind missed most of the marks that were set before it was compared with measurements. Only its levels passed. The figures are HSE06's, mostly for Si, Ge and GaN, and no gate oxide or silicon nitride was checked.", "levels": "Passed in HSE06 and DD-r²SCAN, and missed in the other two. 55 of 57 were found, and missed by 0.13 eV on average (10% of the gap), and by up to 0.67. DD-r²SCAN's missed by 0.13, HISS's by 0.18 and r²SCAN's by 0.28. Differences within a host missed by 0.14 eV, which is 90% of their mean size, though those over 0.2 eV had the right sign in 93% of pairs. The only three in oxides (Ga₂O₃ and ZnO) were all about 0.4 eV too shallow (34 to 71% of their depth). HSE06's gaps of GaN and AlN are 8% too narrow, and the other hybrids' 5 to 16% too wide. Oxides' gaps may be further off.", "relaxation_energies": "Missed. 20 were too large by 0.17 eV on average (53% of the measured mean), as an offset and not a factor, and the other hybrids' were larger still. In GaN about 0.07 eV of that comes from how the measured ones are defined. Changes within a host were good to 28%, and those over 0.1 eV had the right sign in 96% of pairs. Ten phonon energies were 37% too low, largely as they leave out the ions beyond the cell.", "light": "Missed. All 16 energies were too low, by 0.45 eV on average (17%; DD-r²SCAN's missed by 12% and HISS's by 11%) and by up to 1.3 in ZnO, though changes over 0.2 eV within a host all had the right sign. Ten widths in GaN were within 11% on average, but their order was unreliable.", "cross_sections": "Missed badly. 30 of 44 got a value. The 16 that release under three times their relaxation energy were off by a median factor of 10, and by up to 10⁵. The other 14 were off by a median factor of about 6,000, and by up to 10¹⁰ or more, nearly all too low, as were all 7 at attractive centres.", "barriers": "Missed. The cross-sections' own had a value for only 11, which missed by 0.02 eV on average, or as much as their size. Of the 16 classical barriers on the curves, 8 were under 0.1 eV, and the rest were 0.12 to 2.3 eV. So a high barrier or a small cross-section here doesn't show that the real capture is slow."}, "known_error": "A random sample, of 69 levels of 25 defects, was repeated in HSE06 in a cell about twice as large, at one k-point. In gaps over 2 eV the levels moved by 0.3% of the gap on average, the relaxation energies by 1.5% of their mean and the barriers by 5% of theirs. In narrower gaps those were 1.3%, 7% and 27%, the last mostly in a few cases. Cross-sections typically moved under twofold, but at worst by over 10⁵ (in Ge). By the later, fuller set of those repeats, about one in nine distances between the minima, and one in seven Huang–Rhys factors, moved by 10% or more. Searching 26 crossings in all coordinates changed their barriers by about 20% of their mean, and lowered 5 by over 0.1 eV. In a small cell, VASP's HSE06 repeated 172 sums of the two relaxation energies to 0.3% of their mean in the wider gaps, and to 0.5% in the narrower. In one more it ended in another electronic state, and was 55% higher. A barrier that rests on an extended curve is rough. Searching 61 defects again, with three times the random moves, found a lower state at 7 of their 183 stable charges (4%).", "definitions": "Q is the mass-weighted distance along the straight line from the higher charge's minimum (x = 0) to the lower's (x = 1). A charge's relaxation energy is its energy at the other's structure above its own minimum. Its phonon energy is from the cell's curvature along Q about that minimum, and its Huang–Rhys factor counts the phonons in its relaxation. A barrier on the curves is the least classical energy at which the two states meet, with the carrier at its band's edge. Tunnelling or a crossing off the line can make a real activation energy far lower, and a repulsive centre's field adds to it. Marcus's is (released − λ)²/4λ, for the mean relaxation energy λ, where the two are within twofold. A capture is inverted if it releases more than the final charge's relaxation energy. Light's energies are vertical ones, between the level and that band's edge. They're given where they lie in the gap and both charges keep the carrier on the defect, and don't show that it glows. A width is at half height, for a Gaussian. It takes one vibration along the line for all those in the cell, and so is narrower than they would give wherever soft and stiff ones both take part. A cross-section is for direct capture by many phonons alone, into one final structure, and is the coefficient over √(3kT/m), with the density-of-states mass. It leaves out capture through excited or hydrogen-like states, other vibrations, Auger capture and light, so a real one can be far larger. The carrier is taken to be in its band, though many oxides trap holes by themselves. A host's atom between the sites, with an empty site beside it, has sometimes just swung aside by about 1 Å, with its bonds whole. A small v is a vacancy.", "notes_with_values_in_HSE06_unless_they_name_another_method": ["In this host HSE06 traps a hole with no defect, about 0.35 eV from its band's edge. So a defect binds one only by as much as its level is deeper than that.", "Some of these results are doubtful; see the notes after them."], "band_gap_eV": {"HSE06": 5.62, "DD-r²SCAN": 6.33, "HISS": 6.49, "r²SCAN": 4.47}, "level_above_valence_band_eV": {"HSE06": 1.64, "DD-r²SCAN": 1.72, "HISS": 2.12, "r²SCAN": 0.59}, "distance_between_the_minima_u½Å": {"HSE06": 5.11, "DD-r²SCAN": 5.06, "HISS": 5.23, "r²SCAN": 4.89}, "longest_move_of_an_atom_Å": {"HSE06": 0.86, "DD-r²SCAN": 0.85, "HISS": 0.89, "r²SCAN": 0.81}, "part_of_each_relaxation_energy_from_ions_beyond_the_cell_eV": 0.29, "states": [{"charge": 0, "net_spin_μB": 0, "structure_in_HSE06": "One O lies between the sites, with 1 O at 1.46 Å and 1 Al at 1.85 Å. One Al lies 0.49 Å from a 7-fold site of Zr, with 6 O at 1.82 to 2.22 Å. One Ga lies on a 7-fold site of Hf, with 6 O at 1.93 to 2.33 Å. A 3-fold site of O is empty, 1.01 Å from the O, 2.47 Å from the Al and 2.09 Å from the Ga.", "relaxation_is_a_rough_one_from_an_extended_curve_in": "HSE06 and DD-r²SCAN", "relaxation_energy_eV": {"HSE06": 2.84, "DD-r²SCAN": 2.9, "HISS": 3.61, "r²SCAN": 1.46}, "phonon_energy_meV": {"HSE06": 74, "DD-r²SCAN": 74, "HISS": 80, "r²SCAN": 66}, "Huang_Rhys_factor": {"HSE06": 38.0, "DD-r²SCAN": 39.0, "HISS": 45.0, "r²SCAN": 21.0}}, {"charge": -1, "net_spin_μB": 1, "structure_in_HSE06": "One Al lies 0.38 Å from a 7-fold site of Zr, with 6 O at 1.91 to 2.00 Å. One Ga lies on a 7-fold site of Hf, with 6 O at 1.92 to 2.30 Å. Those two atoms are 3.91 Å apart.", "relaxation_is_a_rough_one_from_an_extended_curve_in": "HSE06, HISS and r²SCAN", "relaxation_energy_eV": {"HSE06": 4.39, "DD-r²SCAN": 4.41, "HISS": 5.03, "r²SCAN": 4.03}, "phonon_energy_meV": {"HSE06": 32, "DD-r²SCAN": 34, "HISS": 36, "r²SCAN": 31}, "Huang_Rhys_factor": {"HSE06": 130.0, "DD-r²SCAN": 120.0, "HISS": 140.0, "r²SCAN": 130.0}}], "electron_capture": {"reaction": "Al_Zr–Ga_Hf(0) + e⁻ → Al_Zr–Ga_Hf(-1)", "centre": "neutral", "energy_released_eV": {"HSE06": 3.98, "DD-r²SCAN": 4.61, "HISS": 4.38, "r²SCAN": 3.87}, "barrier_rests_on_an_extended_curve_in": "HSE06, DD-r²SCAN, HISS and r²SCAN", "barrier_on_the_curves_eV": {"HSE06": 0.02, "DD-r²SCAN": 0.0, "HISS": 0.03, "r²SCAN": 0.0}, "Marcus's_barrier_eV": {"HSE06": 0.01, "DD-r²SCAN": 0.06, "HISS": 0.0}, "emitted_light_eV": {"DD-r²SCAN": 0.2}, "no_cross_section": "No usable electron–phonon coupling was obtained."}, "hole_capture": {"reaction": "Al_Zr–Ga_Hf(-1) + h⁺ → Al_Zr–Ga_Hf(0)", "centre": "attractive", "energy_released_eV": {"HSE06": 1.64, "DD-r²SCAN": 1.72, "HISS": 2.12, "r²SCAN": 0.59}, "Marcus's_barrier_eV": {"HSE06": 0.27, "DD-r²SCAN": 0.26, "HISS": 0.28}, "absorbed_light_that_frees_the_carrier_eV": {"DD-r²SCAN": 6.13}, "no_cross_section": "No usable electron–phonon coupling was obtained."}, "agreement_between_methods": {"the_level_lies": {"in the gap's lower half": "HSE06, DD-r²SCAN, HISS and r²SCAN"}, "the_lower_barrier_on_the_curves_is": {"the electron's": "HSE06, DD-r²SCAN, HISS and r²SCAN"}, "the_electron's_capture_is": {"not inverted": "HSE06, HISS and r²SCAN", "inverted": "DD-r²SCAN"}, "the_hole's_capture_is": {"not inverted": "HSE06, DD-r²SCAN, HISS and r²SCAN"}, "range_of_λ_among_the_hybrids_as_percent_of_its_mean": 18}, "atoms_in_HSE06": {"orbital_that_takes_the_carrier": "By Löwdin's projections at x = 0.5 and one k-point, which can make like atoms differ, it has 50% on O1 (mostly p) and 32% on O2 (mostly p), and 2% on the half of the atoms that is furthest from the defect.", "bonds_and_near_distances_that_change_most_Å_from_0_to_-1": ["O2–O1 1.461 → 2.518", "Zr1–O1 3.309 → 2.416", "O2–Al1 2.215 → 1.975", "O13–Hf1 2.318 → 2.471", "Zr2–O2 2.155 → 2.018", "Hf1–O2 2.225 → 2.105"], "columns": "atom | place at x = 0, in Å from the defect's middle | move to x = 1, in Å | moments at x = 0 and 1, in μB | Bader charges likewise", "nearest_atoms": ["O1 | -0.29 0.10 0.17 | 0.85 -0.10 0.12 | 0.00 0.82 | -0.78 -0.90", "Al1 | -0.43 1.57 1.29 | -0.06 -0.19 -0.11 | 0.00 0.01 | 2.58 2.59", "Ga1 | 0.13 -1.30 -1.64 | 0.08 0.02 0.04 | 0.00 0.00 | 2.04 2.03", "O2 | -1.75 0.20 0.16 | -0.19 0.16 0.16 | 0.00 0.05 | -0.82 -1.41", "O3 | 1.01 2.35 2.09 | -0.03 -0.05 -0.04 | 0.00 0.00 | -1.50 -1.48", "O4 | -1.55 2.70 2.24 | 0.00 -0.06 -0.04 | 0.00 0.00 | -1.48 -1.46", "O5 | -0.82 0.40 2.76 | 0.01 -0.06 -0.01 | 0.00 0.01 | -1.47 -1.47", "O6 | -0.86 0.15 -2.45 | 0.06 0.01 0.08 | 0.00 0.00 | -1.34 -1.35", "O7 | -1.21 2.61 -0.23 | 0.06 -0.01 -0.03 | 0.00 0.00 | -1.48 -1.47", "O8 | 1.02 -2.66 -2.83 | 0.01 0.01 -0.01 | 0.00 0.00 | -1.38 -1.38", "O9 | 1.74 -0.30 -2.33 | 0.06 -0.01 -0.01 | 0.00 0.00 | -1.36 -1.36", "O10 | -1.23 -2.33 -0.49 | 0.05 0.07 0.01 | 0.00 0.01 | -1.35 -1.36", "O11 | 1.35 -2.41 -0.34 | 0.02 -0.11 -0.01 | 0.00 0.00 | -1.37 -1.37", "Zr1 | 2.54 -1.39 1.01 | -0.09 0.05 -0.03 | 0.00 0.00 | 2.71 2.72", "O12 | 3.12 0.32 0.15 | 0.04 0.02 0.00 | 0.00 0.05 | -1.37 -1.34", "Hf1 | -2.48 1.30 -1.63 | 0.05 -0.05 0.11 | 0.00 0.00 | 2.78 2.78", "Zr2 | -2.90 -1.47 0.91 | 0.04 0.12 -0.01 | 0.00 0.00 | 2.73 2.73", "O13 | -4.12 2.32 -2.90 | -0.04 0.02 -0.01 | 0.00 0.00 | -1.39 -1.38"]}, "curves_in_HSE06": {"columns": "x | Q in u½Å | the cell's energy in eV above its own minimum, of Al_Zr–Ga_Hf(0) | of Al_Zr–Ga_Hf(-1). Brackets mark a point that the curve leaves out, as one charge's electrons are changing their state there or before it, and a dash one that wasn't obtained.", "points": ["-0.31 | -1.58 | 2.663 | –", "-0.25 | -1.26 | 1.452 | –", "-0.18 | -0.90 | 0.637 | –", "-0.12 | -0.59 | 0.244 | (4.259)", "0.00 | 0.00 | 0.000 | (3.841)", "0.12 | 0.64 | 0.184 | 2.847", "0.25 | 1.28 | 0.596 | 1.838", "0.38 | 1.92 | 1.090 | 1.121", "0.50 | 2.56 | 1.569 | 0.652", "0.62 | 3.20 | 1.963 | 0.353", "0.75 | 3.84 | 2.234 | 0.164", "0.88 | 4.47 | 2.394 | 0.046", "1.00 | 5.11 | (2.499) | 0.000", "1.23 | 6.27 | (2.729) | 0.195", "1.39 | 7.11 | (3.079) | 0.623", "1.57 | 8.01 | (3.790) | 1.433", "1.74 | 8.88 | – | 2.671"]}, "host_crystal": {"primitive_cell_Å": ["0.0000 5.0511 0.0000", "-0.0077 0.0000 5.0781", "5.2654 0.0000 -0.0080"], "supercell_matrix": [[-2, 1, -1], [1, -2, -1], [-1, -2, 1]], "nearest_image_Å": 12.5, "means_over_directions_in_r²SCAN": {"optical_permittivity": 4.88, "static_permittivity": 23.6, "mean_longitudinal_optical_phonon_meV": 83}, "masses_of_one_band_and_valley_in_HSE06": {"electron": {"density_of_states": 1.8, "harmonic_mean": 1.8}, "hole": {"density_of_states": 2.5, "harmonic_mean": 1.7}}}, "notes_on_the_results": {"notes_with_values_in_HSE06_unless_they_name_another_method": ["This Al_Zr–Ga_Hf(0) lies 0.05 eV above the lowest that was found at that charge. The level between the two charges' lowest states is at 1.69 eV from the valence band's edge.", "At the other charge's structure Al_Zr–Ga_Hf(0) has a lower electronic state than the one whose values are given: by 1.44 eV in HISS (net spin 2 μB) and 0.55 eV in r²SCAN (net spin 2 μB).", "Al_Zr–Ga_Hf(-1) is never the lowest charge (a negative U), by at least 0.28 eV: 0 and -2 are equal at 1.40 eV from the valence band's edge.", "When the lowest Al_Zr–Ga_Hf(0) was given an electron, it relaxed to a state 0.17 eV above the lowest Al_Zr–Ga_Hf(-1).", "In HSE06, DD-r²SCAN, HISS and r²SCAN an atom moves by over 0.6 Å, so one straight vibration describes the change only roughly.", "In DD-r²SCAN the carrier changes its orbital on the defect between the minima. The curves keep to one orbital, so barriers beyond that change are less sure.", "In r²SCAN the relaxation energy of Al_Zr–Ga_Hf(0) is from a calculated point that the curves leave out, where the carrier has partly spread. The extended curve passes above it, at 2.31 eV, since the spreading lowers that point and the extension can overshoot."]}, "run_times": ["HSE06 relaxation and search for lower electronic states in our DFT code, 4 runs (144 atoms): 32 to 50 s each on one H100.", "HSE06 in our DFT code: both charges' relaxations, the points of both curves, and the searches for lower electronic states (144 atoms): 300 s on one H100.", "HSE06 relaxation of the perfect supercell, and band edges in the primitive cell, in our DFT code (144 atoms): 24 s on one H200.", "HSE06 electron–phonon couplings with the band edges in our DFT code (144 atoms): 59 s on one H100.", "DD-r²SCAN in our DFT code: both charges' relaxations, the points of both curves, and the searches for lower electronic states (144 atoms): 342 s on one H100.", "DD-r²SCAN relaxation of the perfect supercell, and band edges in the primitive cell, in our DFT code (144 atoms): 24 s on one H200.", "HISS in our DFT code: both charges' relaxations, the points of both curves, and the searches for lower electronic states (144 atoms): 463 s on one H100.", "HISS relaxation of the perfect supercell, and band edges in the primitive cell, in our DFT code (144 atoms): 34 s on one H200.", "r²SCAN in our DFT code: both charges' relaxations, the points of both curves, and the searches for lower electronic states (144 atoms): 1,415 s on 32 vCPUs (AMD EPYC 9755).", "r²SCAN relaxation of the perfect supercell, and band edges in the primitive cell, in our DFT code (144 atoms): 17 s on 32 vCPUs (AMD EPYC)."]}